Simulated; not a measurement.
{"material": "amorphous SiO₂/largely crystalline HfO₂ with an oxide layer of 75% Ca and 25% W", "family": "dipole layers between amorphous silica and largely crystalline hafnia", "design": {"dopant": "W", "codopant": "Ca", "share": 75}, "added_cations_1e14_per_cm2": {"Ca": 5.44, "W": 1.81}, "method": "Learned potentials made this structure. NEP89 quenched the two films, and PET-MAD relaxed them, and then, with every mass set to 25 u, melted the middle of the stack at 5000 K, held it at 3200 K for 4.5 ps, cooled it to 1400 K in 9 ps and then to 100 K, and relaxed it. r²SCAN at 500 eV (PAW, Γ point, dipole correction) then relaxed it for up to 12 steps, towards 0.12 eV/Å. Atoms tagged 0 stayed where the potentials put them, and those tagged 2 moved as one body. The undoped stacks' and crystalline oxides' values were calculated beforehand in the DFT code, with the same PAW files. A threshold shift is the vacuum step of a blank, which is the same stack with a layer of HfO₂, less this stack's.", "check_against_measurements": "This method missed its check: for six elements, differences between mean shifts were 0.32 V off, where 0.25 was allowed and predicting no change gives 0.44. That supports a large change's direction, and not its size. The other quantities are unchecked. No measured shift was compared for Ca. No measured shift was compared for W.", "limits": "There is no silicon channel, gate metal or fixed charge, and the layer was put at the interface by hand. The potentials have no explicit long-range electrostatics. PET-MAD's energies favour large dipoles more than r²SCAN's do, so it probably exaggerates differences between layers. The slab's free faces can set its gap. The melt's height is fixed by an assumed volume for each oxide, which the added thickness mostly repeats.", "note": "This is one small glass. Its step scatters from glass to glass by 0.6 to 1.2 V, depending on the layer, so only the mean of many is a prediction. A state's shares are as the DFT code divides it among the atoms, and another division would give other shares.", "zero_of_the_shifts": "The blank only adds HfO₂ to HfO₂, which should shift nothing, yet its vacuum step lies 0.26 ± 0.05 V from that of the stack with no layer, for an unknown cause. So the zero of these shifts is unsure by about that much, and those from the blank were mostly more negative than the measured ones.", "threshold_shift_of_all_cells_V": {"mean": -0.67, "standard_error": 0.084, "cells": 128, "mean_from_the_stack_with_no_layer": -0.406}, "r2SCAN": {"vacuum_step_hafnia_less_silica_eV": -2.312, "slab_gap_eV": 1.739, "highest_filled_state_shares": {"O": 0.94, "Si": 0.04, "Hf": 0.0, "Ca": 0.02, "W": 0.0}, "lowest_empty_state_shares": {"O": 0.39, "Si": 0.0, "Hf": 0.06, "Ca": 0.01, "W": 0.54}, "threshold_shift_V": 0.483, "largest_force_left_eV_per_angstrom": 0.12, "dopants": {"Ca": {"effective_coordination_number": 4.31, "oxygen_bond_angstrom": 2.299, "share_of_its_oxygens_on_Si": 0.75, "share_of_its_oxygens_on_Hf": 0.4}, "W": {"effective_coordination_number": 4.54, "oxygen_bond_angstrom": 1.838, "share_of_its_oxygens_on_Si": 0.3, "share_of_its_oxygens_on_Hf": 0.7}}, "Si_O_Si_bridges": 39, "oxygens_on_one_Si": 18, "O_O_bonds": 0}, "structure_from_the_learned_potentials": {"cell_angstrom": [10.5, 10.5, 29.0], "elements": "O O Si O O Si O O O O Si Si O Si O O Si Si Si O Si O O O Si Si O O O O Si Si O O O O Si O O O O O Si O Si Si O Si O O O O Si O O O O O O O O Si O Si Si Si O O Si O O O O O Hf O O O O O O Hf Hf Hf Hf O Hf Hf O O O O O O O Hf O Hf O O O O O O Hf O Hf Hf O O Hf O Hf O O O O O Hf Hf Hf O O Hf O O O Hf O O O Hf Hf O O Hf O O O O Hf Hf O O O O O O Ca O O O O W Ca Ca O Ca O W O Ca O Ca", "tags": "10011100110111100111001010010100011010000001010000110001011001111111010121122121211112211111222221211221122211222122111111112222111221221211222211111111111111111111", "positions_angstrom": [[2.109, 6.103, 12.827], [4.109, 6.675, 7.339], [1.584, 4.051, 7.862], [5.589, 2.294, 12.069], [8.592, 7.716, 11.286], [2.268, 3.413, 10.624], [2.352, 7.379, 5.586], [8.678, 5.124, 7.479], [2.782, 2.104, 9.835], [8.979, 3.675, 9.651], [1.629, 8.667, 6.306], [9.667, 6.867, 12.21], [4.186, 9.715, 14.882], [1.526, 8.802, 9.495], [4.78, 0.516, 10.254], [1.655, 8.47, 7.933], [7.398, 9.168, 8.395], [2.029, 7.482, 12.078], [5.009, 0.766, 11.839], [5.174, 3.997, 13.965], [3.836, 0.393, 6.164], [2.869, 3.189, 7.394], [2.913, 8.627, 12.851], [0.127, 3.354, 7.698], [3.307, 4.102, 16.4], [7.943, 5.652, 6.115], [7.91, 9.407, 5.295], [0.434, 7.95, 12.228], [6.96, 10.434, 7.475], [5.817, 4.953, 11.66], [5.672, 6.67, 7.759], [6.789, 10.482, 5.854], [5.194, 10.15, 5.614], [10.465, 9.075, 9.859], [2.204, 7.663, 10.455], [5.534, 3.272, 6.52], [9.13, 9.241, 10.775], [0.074, 8.82, 5.818], [6.182, 8.06, 8.455], [6.534, 6.389, 6.428], [7.602, 4.289, 5.243], [2.514, 9.981, 5.912], [3.943, 3.288, 6.165], [2.369, 10.151, 9.686], [9.007, 8.393, 6.021], [3.037, 10.008, 13.699], [3.984, 0.674, 7.77], [2.973, 6.073, 6.333], [8.116, 2.613, 7.146], [3.692, 1.853, 5.41], [9.809, 5.468, 11.37], [1.902, 4.448, 9.423], [9.042, 3.619, 7.994], [3.614, 4.779, 5.511], [7.008, 1.477, 5.21], [0.94, 0.679, 17.944], [8.846, 6.849, 5.468], [3.392, 3.742, 11.756], [0.782, 3.214, 11.293], [8.65, 8.45, 7.62], [5.913, 5.393, 8.727], [3.478, 0.749, 9.32], [9.926, 2.615, 16.292], [8.99, 3.942, 16.378], [4.954, 3.82, 12.28], [9.762, 3.805, 11.163], [9.398, 6.744, 13.764], [8.836, 3.176, 12.258], [7.038, 2.917, 5.98], [7.892, 9.695, 9.818], [1.665, 5.462, 7.084], [6.138, 10.299, 12.397], [0.262, 5.885, 23.784], [7.71, 3.988, 15.323], [2.203, 4.12, 19.687], [7.902, 7.626, 21.775], [5.182, 0.631, 21.97], [8.659, 0.781, 18.027], [7.947, 2.374, 23.729], [4.101, 7.746, 17.998], [0.257, 2.385, 23.789], [4.582, 9.499, 16.872], [2.802, 7.617, 19.676], [10.294, 5.933, 18.325], [5.053, 5.86, 18.146], [0.255, 9.387, 23.79], [6.655, 4.125, 23.356], [7.93, 7.726, 19.643], [9.034, 9.422, 20.25], [3.715, 0.42, 18.135], [6.339, 8.71, 16.261], [3.923, 5.9, 20.074], [7.903, 4.123, 21.771], [7.947, 9.371, 23.735], [5.182, 4.13, 21.966], [1.404, 7.636, 23.361], [10.432, 0.633, 21.973], [2.381, 0.557, 19.635], [2.652, 7.642, 21.774], [5.755, 3.961, 18.354], [1.303, 9.102, 19.272], [7.902, 0.622, 21.777], [5.182, 7.634, 21.968], [8.986, 2.413, 20.129], [5.013, 2.05, 18.26], [10.43, 7.635, 21.974], [4.067, 2.381, 22.256], [6.653, 7.626, 23.36], [4.414, 5.266, 16.011], [1.623, 0.039, 14.26], [1.402, 0.635, 23.364], [7.952, 5.87, 23.73], [9.318, 2.38, 22.258], [3.716, 2.392, 19.899], [5.506, 2.379, 23.784], [2.698, 9.387, 23.734], [3.63, 0.649, 12.703], [8.507, 3.856, 17.97], [7.42, 4.061, 19.648], [10.168, 2.228, 18.48], [7.761, 10.077, 16.569], [1.223, 2.249, 19.923], [6.77, 9.279, 19.037], [7.698, 0.426, 19.73], [2.653, 4.133, 21.77], [2.703, 5.886, 23.725], [2.7, 2.388, 23.732], [9.32, 5.879, 22.258], [6.562, 5.976, 16.689], [6.496, 2.078, 19.708], [9.063, 5.75, 20.02], [9.316, 9.382, 22.261], [6.651, 0.626, 23.361], [6.024, 0.635, 17.106], [5.509, 5.879, 23.78], [4.07, 5.882, 22.252], [6.614, 6.087, 19.453], [10.432, 4.13, 21.972], [0.625, 4.036, 18.385], [3.648, 9.396, 20.233], [1.407, 4.133, 23.359], [4.065, 9.383, 22.259], [5.505, 9.378, 23.787], [2.653, 0.64, 21.777], [1.358, 6.086, 19.688], [1.999, 3.962, 15.531], [9.819, 5.325, 16.351], [2.278, 9.4, 16.62], [7.278, 5.601, 10.305], [1.122, 7.251, 17.314], [9.27, 7.732, 18.199], [6.45, 6.441, 14.032], [3.909, 2.615, 16.59], [6.197, 5.125, 15.102], [7.825, 1.324, 12.792], [6.287, 8.787, 13.935], [3.186, 4.672, 17.962], [1.626, 1.672, 15.813], [7.979, 10.375, 14.689], [0.777, 9.038, 17.443], [9.26, 10.223, 12.02], [10.116, 9.422, 13.928], [9.924, 9.496, 16.316], [0.731, 5.429, 14.415]]}, "structure_after_r2SCAN": {"cell_angstrom": [10.5, 10.5, 29.0], "elements": "O O Si O O Si O O O O Si Si O Si O O Si Si Si O Si O O O Si Si O O O O Si Si O O O O Si O O O O O Si O Si Si O Si O O O O Si O O O O O O O O Si O Si Si Si O O Si O O O O O Hf O O O O O O Hf Hf Hf Hf O Hf Hf O O O O O O O Hf O Hf O O O O O O Hf O Hf Hf O O Hf O Hf O O O O O Hf Hf Hf O O Hf O O O Hf O O O Hf Hf O O Hf O O O O Hf Hf O O O O O O Ca O O O O W Ca Ca O Ca O W O Ca O Ca", "tags": "10011100110111100111001010010100011010000001010000110001011001111111010121122121211112211111222221211221122211222122111111112222111221221211222211111111111111111111", "positions_angstrom": [[1.886, 5.768, 12.698], [4.109, 6.675, 7.339], [1.584, 4.051, 7.862], [5.511, 1.996, 12.208], [8.553, 7.562, 11.152], [2.181, 3.25, 10.57], [2.352, 7.379, 5.586], [8.678, 5.124, 7.479], [2.573, 1.934, 9.731], [8.92, 3.573, 9.648], [1.629, 8.667, 6.306], [9.551, 6.711, 12.148], [3.985, 9.337, 14.838], [1.518, 8.684, 9.505], [4.741, 0.513, 10.238], [1.655, 8.47, 7.933], [7.398, 9.168, 8.395], [1.91, 7.177, 11.997], [4.914, 0.506, 11.84], [4.856, 3.679, 13.954], [3.836, 0.393, 6.164], [2.869, 3.189, 7.394], [2.878, 8.245, 12.783], [0.127, 3.354, 7.698], [2.974, 3.627, 16.239], [7.943, 5.652, 6.115], [7.91, 9.407, 5.295], [0.352, 7.732, 12.183], [6.96, 10.434, 7.475], [5.807, 4.603, 11.683], [5.672, 6.67, 7.759], [6.789, 10.482, 5.854], [5.194, 10.15, 5.614], [10.472, 9.027, 9.881], [2.084, 7.428, 10.387], [5.534, 3.272, 6.52], [9.107, 9.127, 10.752], [0.074, 8.82, 5.818], [6.182, 8.06, 8.455], [6.534, 6.389, 6.428], [7.602, 4.289, 5.243], [2.514, 9.981, 5.912], [3.943, 3.288, 6.165], [2.474, 9.941, 9.77], [9.007, 8.393, 6.021], [2.893, 9.642, 13.622], [3.984, 0.674, 7.77], [2.973, 6.073, 6.333], [8.116, 2.613, 7.146], [3.692, 1.853, 5.41], [9.679, 5.25, 11.444], [1.878, 4.378, 9.443], [9.042, 3.619, 7.994], [3.614, 4.779, 5.511], [7.008, 1.477, 5.21], [0.661, 0.12, 17.669], [8.846, 6.849, 5.468], [3.337, 3.464, 11.683], [0.709, 3.073, 11.274], [8.65, 8.45, 7.62], [5.913, 5.393, 8.727], [3.433, 0.642, 9.302], [9.586, 2.053, 16.128], [8.693, 3.41, 16.245], [4.861, 3.521, 12.278], [9.671, 3.597, 11.16], [9.215, 6.643, 13.697], [8.819, 2.902, 12.282], [7.038, 2.917, 5.98], [7.899, 9.681, 9.82], [1.665, 5.462, 7.084], [6.032, 9.992, 12.328], [-0.195, 5.243, 23.635], [7.403, 3.513, 15.211], [1.78, 3.533, 19.547], [7.445, 6.984, 21.627], [4.724, -0.011, 21.822], [8.378, 0.111, 17.934], [7.489, 1.732, 23.581], [3.727, 7.15, 17.904], [-0.201, 1.743, 23.64], [4.311, 8.9, 16.806], [2.265, 7.004, 19.48], [9.886, 5.385, 18.242], [4.613, 5.269, 18.097], [-0.202, 8.746, 23.642], [6.197, 3.484, 23.208], [7.418, 7.087, 19.493], [8.554, 8.757, 20.094], [3.392, -0.176, 17.997], [6.03, 8.139, 16.104], [3.438, 5.292, 19.932], [7.445, 3.481, 21.623], [7.489, 8.729, 23.587], [4.724, 3.489, 21.818], [0.947, 6.994, 23.213], [9.974, -0.009, 21.824], [2.073, -0.014, 19.518], [2.195, 7.0, 21.626], [5.39, 3.369, 18.179], [0.892, 8.713, 19.219], [7.445, -0.02, 21.628], [4.724, 6.992, 21.82], [8.583, 1.794, 19.976], [4.655, 1.468, 18.082], [9.972, 6.993, 21.826], [3.609, 1.739, 22.108], [6.195, 6.984, 23.211], [4.11, 4.792, 15.972], [1.45, -0.375, 14.146], [0.945, -0.006, 23.216], [7.494, 5.228, 23.582], [8.86, 1.738, 22.11], [3.336, 1.789, 19.76], [5.048, 1.737, 23.635], [2.24, 8.745, 23.586], [3.516, 0.302, 12.661], [8.158, 3.261, 17.815], [7.026, 3.454, 19.496], [9.784, 1.644, 18.346], [7.479, 9.433, 16.467], [0.815, 1.61, 19.749], [6.283, 8.672, 18.895], [7.269, -0.196, 19.569], [2.196, 3.492, 21.622], [2.246, 5.244, 23.577], [2.243, 1.747, 23.584], [8.862, 5.238, 22.109], [6.226, 5.497, 16.713], [6.097, 1.474, 19.562], [8.624, 5.104, 19.895], [8.858, 8.74, 22.113], [6.194, -0.016, 23.213], [5.758, 0.063, 17.04], [5.052, 5.237, 23.632], [3.612, 5.24, 22.104], [6.144, 5.428, 19.441], [9.974, 3.488, 21.824], [0.219, 3.455, 18.251], [3.223, 8.741, 20.087], [0.95, 3.491, 23.211], [3.608, 8.741, 22.111], [5.047, 8.737, 23.639], [2.195, -0.002, 21.629], [0.881, 5.4, 19.721], [1.704, 3.562, 15.3], [9.547, 4.776, 16.215], [2.018, 8.716, 16.404], [7.201, 5.429, 10.329], [0.831, 6.817, 17.656], [8.632, 6.966, 17.987], [6.258, 6.064, 14.061], [3.507, 2.104, 16.439], [5.938, 4.73, 15.09], [7.708, 1.045, 12.829], [5.992, 8.382, 13.78], [2.757, 4.122, 17.817], [1.312, 1.318, 15.577], [7.738, 9.904, 14.65], [0.549, 8.655, 17.33], [9.185, 10.016, 12.067], [9.918, 9.024, 13.912], [9.625, 8.78, 16.235], [0.372, 4.895, 14.092]]}, "run_times": ["melt and quench of 2 cells with the learned potential PET-MAD, 64 runs (164 atoms): 2,000 to 4,723 s each on 4 vCPUs (AMD EPYC, Intel Xeon).", "r²SCAN relaxation, 128 runs (164 atoms): 108 to 701 s each on 16 vCPUs (AMD EPYC, Intel Xeon).", "HSE06 single point, 4 runs (164 atoms): 412 to 460 s each on 16 vCPUs (AMD EPYC)."]}